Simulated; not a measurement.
{"formula": "Se2F", "space_group": "P1", "property": "Raman spectrum", "method": {"name": "harmonic modes at Γ, from force constants by displacements in r²SCAN+rVV10, and Born charges and Raman tensors by perturbation theory in r²SCAN, with Placzek's formula for a powder's areas at 532 nm and 300 K, off resonance", "program": "The DFT code, with our own scripts for the modes, their symmetries and their areas", "known_error": "In our tests on 40 insulators, half of 110 measured Raman lines were met within 1.4%, and nine in ten within 7%; the line of largest area was the one that is measured strongest in 8 of 10 crystals (whose spectra we took from memory), and no efficiency was set against a measured one."}, "notes": ["Strongest means of largest area. Widths aren't calculated, and a narrow line may stand taller.", "Only a few kinds of bond are examined in naming a mode's motion, so it may also stretch others.", "Stability away from Γ wasn't calculated.", "The remaining notes are on the crystal's structure and ground state.", "The gap in r²SCAN+rVV10 is typically 20 to 30% too narrow, by our tests."], "caution": "Some of these results are doubtful; see the notes after them.", "values": {"lines_allowed_by_symmetry": 15, "strongest_line_cm-1": 105, "strongest_line_percent_of_area": 22, "strongest_line_efficiency_1e-9_per_cm_per_sr": 49000, "total_efficiency_1e-9_per_cm_per_sr": 220000, "lines": [{"frequency_cm-1": 53, "symmetry": "A", "area_percent_of_strongest": 56, "kinetic_energy_and_motion": "Se 78%, F 22%"}, {"frequency_cm-1": 70, "symmetry": "A", "area_percent_of_strongest": 3, "kinetic_energy_and_motion": "Se 68%, F 32%"}, {"frequency_cm-1": 80, "symmetry": "A", "area_percent_of_strongest": 1, "kinetic_energy_and_motion": "Se 79%, F 21%"}, {"frequency_cm-1": 105, "symmetry": "A", "area_percent_of_strongest": 100, "kinetic_energy_and_motion": "Se 83%, F 17%"}, {"frequency_cm-1": 124, "symmetry": "A", "area_percent_of_strongest": 45, "kinetic_energy_and_motion": "Se 80%, F 20%"}, {"frequency_cm-1": 153, "symmetry": "A", "area_percent_of_strongest": 19, "kinetic_energy_and_motion": "F 69%, Se 31%"}, {"frequency_cm-1": 161, "symmetry": "A", "area_percent_of_strongest": 82, "kinetic_energy_and_motion": "F 55%, Se 45%"}, {"frequency_cm-1": 176, "symmetry": "A", "area_percent_of_strongest": 23, "kinetic_energy_and_motion": "F 52%, Se 48%"}, {"frequency_cm-1": 206, "symmetry": "A", "area_percent_of_strongest": 25, "kinetic_energy_and_motion": "F 66%, Se 34%"}, {"frequency_cm-1": 229, "symmetry": "A", "area_percent_of_strongest": 66, "kinetic_energy_and_motion": "Se 79%, F 21%; stretches Se–Se"}, {"frequency_cm-1": 257, "symmetry": "A", "area_percent_of_strongest": 9, "kinetic_energy_and_motion": "Se 84%, F 16%; stretches Se–Se"}, {"frequency_cm-1": 285, "symmetry": "A", "area_percent_of_strongest": 4, "kinetic_energy_and_motion": "Se 92%; stretches Se–Se"}, {"frequency_cm-1": 294, "symmetry": "A", "area_percent_of_strongest": 7, "kinetic_energy_and_motion": "Se 99%; stretches Se–Se"}, {"frequency_cm-1": 409, "symmetry": "A", "area_percent_of_strongest": "<1", "kinetic_energy_and_motion": "F 70%, Se 30%; stretches Se–F antisymmetrically"}, {"frequency_cm-1": 456, "symmetry": "A", "area_percent_of_strongest": 7, "kinetic_energy_and_motion": "F 98%; stretches Se–F symmetrically"}], "optical_modes_by_where_symmetry_allows_them": {"Raman and infrared": "15A"}, "mean_electronic_permittivity": 7.23}, "structure": {"cell": {"a": 4.724, "b": 5.588, "c": 6.202, "alpha": 113.95, "beta": 93.83, "gamma": 113.12}, "sites": [["Se", "1a", 0, 0, 0], ["Se", "1a", 0.1832, 0.7511, 0.6529], ["Se", "1a", 0.4754, 0.425, 0.17], ["Se", "1a", 0.7192, 0.2898, 0.4247], ["F", "1a", 0.2853, 0.5592, 0.8175], ["F", "1a", 1.0333, 0.8986, 0.4697]], "relaxed_in": "r²SCAN+rVV10", "starting_structure": "a calculated one from the Alexandria database"}, "ground_state": {"method": "r²SCAN+rVV10", "program": "dft", "energy_above_hull_meV_per_atom": 96, "magnetic_order": "none"}, "notes_on_the_results": {"notes": ["The line at 161 cm⁻¹ is 82% as strong as the strongest, so a small error could make them change places.", "In the vibration at 105 cm⁻¹, with the largest move of an atom taken as 0.1 Å, the first-order changes of length include 0.00 to +0.04 Å for Se–Se (2.29 to 2.47 Å long, and changing most at 2.47).", "For the three strongest lines, the sites with at least 15% of the kinetic energy are: Se3 (46%) and Se4 (24%) in the A line at 105 cm⁻¹; F1 (44%) and Se1 (36%) in the A line at 161 cm⁻¹; Se2 (38%) in the A line at 229 cm⁻¹. An element's sites are numbered in the structure's order.", "With a least direct gap of only 1.29 eV in r²SCAN+rVV10, the Raman strengths are rough, and in our test a gap of 1.2 eV gave ZnO the wrong strongest line. They grow fast as a gap narrows, so any error in the gap shows in them, and a laser of 2.33 eV that is near the real gap, or above it, gives other strengths, by resonance.", "Polar modes are given at their transverse frequencies, with only the Raman area that is scattered within about 15 cm⁻¹ of those. Their longitudinal and oblique waves scatter at other frequencies, up to 491 cm⁻¹, and are left out of the lines, the total and the shares.", "The remaining notes are on the crystal's structure and ground state.", "The crystal's relaxation moved far from the starting structure."]}, "run_times": {"this_property": ["r²SCAN+rVV10 finite-difference Γ-point phonons with their ground state (6 atoms, 210 k-points): 2.8 min on 16 vCPUs (Intel Xeon).", "r²SCAN DFPT permittivity and Born charges with their ground state (6 atoms, 210 k-points, further k-points of its own for the field's response): 83 s on 16 vCPUs (Intel Xeon).", "r²SCAN DFPT Raman tensors and χ⁽²⁾ with their ground state (6 atoms, 80 k-points, 720-point k-mesh for the density and further k-points of its own for the field's response): 12 min on 16 vCPUs (Intel Xeon).", "Together these used 4.3 vCPU-hours."]}}